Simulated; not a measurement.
{"formula": "C14H20N2S2", "space_group": "P-1", "property": "refractive index and optical absorption", "method": {"name": "r²SCAN+rVV10 by independent particles, moved to HSE06's gap, without excitons, local fields, phonons or spin–orbit coupling", "program": "dft", "known_error": "In our tests on three crystals of molecules or rare-gas atoms the refractive index was 6 to 9% too high, partly because their relaxed cells are denser than the measured ones."}, "notes": ["Local fields, which are strong in a molecule or a molecular ion, would lower the index most along its bonds, and can halve the birefringence.", "The onsets rest on HSE06's gap, which is too narrow in such crystals, and leave out excitons, which lower a real edge and so take back much of that error, or reverse it. In our two tests, that gap lay 0.3 and 0.4 eV above the measured edge of absorption.", "Coordinates of k are in the reciprocal axes of the conventional cell.", "The remaining notes are on the crystal's structure and ground state.", "In a crystal of molecules, the gap in r²SCAN+rVV10 was typically 35 to 45% narrower than by G₀W₀ in our tests."], "structure": {"cell": {"a": 7.429, "b": 9.751, "c": 10.828, "alpha": 67.61, "beta": 71.03, "gamma": 75.79}, "sites": [["C", "2i", -0.0008, 0.1414, 0.3154], ["C", "2i", 0.0649, 0.2718, 0.4525], ["C", "2i", 0.1744, 0.3283, 0.9098], ["C", "2i", 0.1883, 0.4767, 0.8279], ["C", "2i", 0.2192, 0.2169, 0.8496], ["C", "2i", 0.2483, 0.5156, 0.684], ["C", "2i", 0.252, 0.6777, 0.5955], ["C", "2i", 0.2757, 0.5347, 0.2377], ["C", "2i", 0.2814, 0.2546, 0.7066], ["C", "2i", 0.2954, 0.4034, 0.6243], ["C", "2i", 0.3187, 0.8004, 0.077], ["C", "2i", 0.3137, 0.3724, 0.2427], ["C", "2i", 0.3413, 0.6371, 0.0892], ["C", "2i", 0.3416, 0.1118, 0.3881], ["H", "2i", 0.0083, 0.3851, 0.4556], ["H", "2i", 0.0451, 0.1938, 0.5587], ["H", "2i", 0.1227, 0.5692, 0.2788], ["H", "2i", 0.1273, 0.2977, 1.0215], ["H", "2i", 0.1522, 0.5638, 0.8748], ["H", "2i", 0.168, 0.8456, 0.1106], ["H", "2i", 0.204, 0.102, 0.9145], ["H", "2i", 0.2382, 0.3613, 0.1753], ["H", "2i", 0.2603, 0.6259, 0.0258], ["H", "2i", 0.3062, 0.6886, 0.4859], ["H", "2i", 0.3153, 0.169, 0.6584], ["H", "2i", 0.3154, 0.038, 0.4954], ["H", "2i", 0.342, 0.7309, 0.6208], ["H", "2i", 0.3406, 0.432, 0.5127], ["H", "2i", 0.3549, 0.5483, 0.3009], ["H", "2i", 0.3763, 0.8686, 0.9701], ["H", "2i", 0.3975, 0.8139, 0.1401], ["H", "2i", 0.4673, 0.3425, 0.1997], ["H", "2i", 0.4925, 0.5986, 0.0475], ["H", "2i", 0.4951, 0.1022, 0.3367], ["N", "2i", 0.0576, 0.762, 0.6146], ["N", "2i", 0.2646, 0.263, 0.3823], ["S", "2i", 0.1338, 0.8934, 0.7665], ["S", "2i", 0.2307, 0.0422, 0.2952]], "relaxed_in": "r²SCAN+rVV10", "starting_structure": "a measured one from the Crystallography Open Database"}, "values": {"refractive_index_at_long_wavelengths": 1.79, "electronic_permittivity": 3.19, "refractive_index_at_589_nm": 1.83, "refractive_index_at_589_nm_by_polarisation": {"at 51° from a": 1.75, "at 47° from a": 1.81, "at 31° from b": 1.92}, "birefringence_at_long_wavelengths": 0.145, "birefringence_at_589_nm": 0.168, "abbe_number": 25, "onset_of_direct_absorption_at_1_per_μm_eV": 4.26, "onset_above_band_gap_eV": 0.19, "onset_of_direct_absorption_at_10_per_μm_eV": 4.42, "direct_absorption_at_589_nm_per_μm": 0, "efficiency_of_an_ideal_solar_cell_0.5_μm_thick_by_direct_absorption_percent": 0.0}, "ground_state": {"method": "r²SCAN+rVV10", "program": "dft", "energy_above_hull_meV_per_atom": 142, "magnetic_order": "none"}, "notes_on_the_results": {"notes": ["Every transition is moved up by 0.86 eV, which makes the least direct gap 4.19 eV, as in HSE06. The band gap in HSE06 is 4.07 eV, and without phonons nothing is absorbed between the two.", "The transition across r²SCAN+rVV10's least direct gap, at a point near k = (0.51, 0.07, 0.36), is weak: its Kane energy 2|p|²/m is 0.02 eV, as a mean over polarisations. That is summed over the 2 transitions within about 0.03 eV of the lowest. The first transition at that point whose mean Kane energy is 1 eV or more lies 1.00 eV higher.", "Some polarisation reaches 1 per μm at 4.24 eV, and at 4.76 eV all of them do, a spread of 0.53 eV. The first polarisation lies at 14° from a and the last at 50° from c, 71° apart.", "Up to 11 eV, the mean ε₂, smoothed by 0.1 eV, has peaks of 1.9 at 4.6 eV, 2.2 at 5.2 eV, 4.6 at 6.3 eV and 2.3 at 9.6 eV.", "The remaining notes are on the crystal's structure and ground state.", "Its volume ends 7% smaller than in the measured structure from which it began. The calculation leaves out thermal and zero-point expansion."]}, "run_times": {"this_property": ["HSE06 single point with band energies (76 atoms, 12 k-points, bands at 7 k-points): 25 s on 32 vCPUs (AMD EPYC).", "r²SCAN+rVV10 single point with independent-particle optics (76 atoms, 36 k-points, 270 bands, k·p interpolation between the k-points): 1.9 min on 16 vCPUs (Intel Xeon).", "r²SCAN+rVV10 single point with independent-particle optics (76 atoms, 36 k-points, 1 k-point for the optics, 103 empty bands): 23 s on 16 vCPUs (AMD EPYC).", "Together these used 50 vCPU-minutes."]}}